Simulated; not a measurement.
{"formula": "AgGa5Al4", "space_group": "C2/m", "property": "Bader charges", "method": {"name": "r²SCAN, with Bader's analysis of the density", "program": "our DFT code", "known_error": "In our tests on over 100 crystals, our DFT code's and VASP's mean charges of an element differed by 0.01 e in the median, and by about 0.3 e at most, in perchlorates, where our DFT code's match a calculation with all the electrons."}, "notes": ["Sites are numbered by element in the order of the structure's list, and are given only where an element's atoms differ by 0.05 e or more.", "A Bader charge is not an oxidation state: in a salt it's usually smaller, and in an alloy it also counts how the atoms share the space.", "Our own script averages the atoms' charges, and gives any maximum of the density on a bond between two like atoms of a non-metal or metalloid to those atoms.", "Electrons between the atoms, as in an electride, count as an atom's unless the density has a maximum there."], "structure": {"cell": {"a": 13.573, "b": 3.826, "c": 7.948, "beta": 118.2}, "sites": [["Ag", "2a", 0, 0, 0], ["Ga", "2c", 0, 0, 0.5], ["Ga", "4i", 0.3231, 0, 0.8098], ["Ga", "4i", 0.3317, 0, 0.3708], ["Al", "4i", 0.1621, 0, 0.9028], ["Al", "4i", 0.4914, 0, 0.7367]], "relaxed_in": "r²SCAN", "starting_structure": "a calculated one from the Alexandria database"}, "values": {"mean_charges_e": {"Ag": -1.01, "Ga": -0.42, "Al": 0.78}, "charges_of_unlike_sites_e": {"Ga1": -0.61, "Ga2": -0.51, "Ga3": -0.24, "Al1": 0.7, "Al2": 0.85}, "mean_basin_volumes_Å3": {"Ag": 22.7, "Ga": 21.2, "Al": 13.3}}, "ground_state": {"method": "r²SCAN", "program": "our DFT code", "energy_above_hull_meV_per_atom": 120, "magnetic_order": "none"}, "notes_on_the_results": {"notes": ["The remaining notes are on the crystal's structure and ground state.", "The crystal's relaxation began in space group P-1 with 10 atoms in the primitive cell, and ended within 0.03 Å of the higher symmetry of space group C2/m."]}, "run_times": {"this_property": ["Our DFT code, r²SCAN single point with Bader charges (10 atoms, 560 k-points): 26 s on 16 vCPUs (Intel Xeon)."]}}